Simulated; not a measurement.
{"formula": "Ti2NiIr", "space_group": "Fm-3m", "property": "surface energy and work function", "of": {"face": "(1 0 0)", "termination": "half a plane of Ti, with NiIr at 1.52 Å beneath it as cut"}, "method": {"name": "r²SCAN on a slab", "program": "dft", "known_error": "In our r²SCAN tests, work functions were 0.2 eV too low on average and up to 0.7 (37 faces of 16 crystals), and five elements' mean surface energies within 21% of measurement; compounds' are untested."}, "notes": ["The slab has no spin, so any moment that Ni would take up at the face is left out.", "The surface stress is rough: in our test on one face of a metal, it went from 0.8 to 1.9 N/m with the mesh and the thickness.", "The cut leaves half of one plane on each side, and a face that ends in a whole plane can have very different values.", "The cut breaks 21.5 Ti–Ir (2.64 Å), 21.5 Ti–Ni (2.64 Å), 21.5 Ti–Ti (3.05 Å) and 10.8 Ni–Ir (3.05 Å) bonds per nm², for the two new faces together.", "The slab is bare and stoichiometric. A learned potential (PET-OMat) chose its cut and starting positions, from which r²SCAN relaxed it, with its middle held. A reconstruction may have been missed, and no other thickness was tried.", "The values leave out spin–orbit coupling."], "values": {"surface_energy_J_per_m2": 2.57, "work_function_eV": 3.08, "tensile_surface_stress_averaged_over_directions_N_per_m": 2.5, "outer_atoms_move_out_from_slab_middle_A": {"Ti": -0.13}}, "structure": {"cell": {"a": 6.099}, "sites": [["Ti", "8c", 0.25, 0.25, 0.25], ["Ni", "4a", 0, 0, 0], ["Ir", "4b", 0.5, 0.5, 0.5]], "relaxed_in": "r²SCAN", "starting_structure": "a calculated one from the Alexandria database", "slab": {"atoms": 40, "thickness_A": 15.2, "surface_cell": {"a": 4.31, "b": 8.63, "gamma": 90.0}}}, "ground_state": {"method": "r²SCAN", "program": "dft", "energy_above_hull_meV_per_atom": 37, "magnetic_order": "none"}, "notes_on_the_results": {"notes": ["Another cut of this face gives 2.54 J/m², as the mean of its two sides."]}, "run_times": {"this_property": ["The learned potential PET-OMat, first guess at the structure, which DFT may not use (4 atoms): 9 s on 4 vCPUs (AMD EPYC).", "The learned potential PET-OMat, screening and relaxations of candidate slabs, 3 runs (at most 112 atoms): from 37 s (1 face) to 1.7 min (8 faces) on 16 vCPUs, summing to 2.9 min.", "r²SCAN relaxation in a fixed cell, 5 runs (cell with vacuum): from 22 s (28 atoms, 54 k-points, 5 steps) to 1.7 min (40 atoms, 45 k-points, 6 steps) on 16 vCPUs, summing to 4.2 min.", "r²SCAN single point, 6 runs: from 23 s (28 atoms, 117 k-points, cell with vacuum) to 2.2 min (40 atoms, 91 k-points, cell with vacuum) on 16 vCPUs, summing to 5.6 min.", "r²SCAN single point, 4 runs: from 42 s (4 atoms, 3,211 k-points) to 86 s (4 atoms, 3,627 k-points) on 4 vCPUs (Intel Xeon), summing to 4.0 min.", "Together these used 3.7 vCPU-hours.", "These runs were for 5 cuts of its faces together."]}}